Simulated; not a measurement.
{"formula": "VIr4Ga3", "space_group": "I4/mmm", "property": "Bader charges", "method": {"name": "r²SCAN, with Bader's analysis of the density", "program": "our DFT code", "known_error": "In our tests on over 100 crystals, our DFT code's and VASP's mean charges of an element differed by 0.01 e in the median, and by about 0.3 e at most, in perchlorates, where our DFT code's match a calculation with all the electrons."}, "notes": ["Sites are numbered by element in the order of the structure's list, and are given only where an element's atoms differ by 0.05 e or more.", "A Bader charge is not an oxidation state: in a salt it's usually smaller, and in an alloy it also counts how the atoms share the space.", "Our own script averages the atoms' charges, and gives any maximum of the density on a bond between two like atoms of a non-metal or metalloid to those atoms.", "Electrons between the atoms, as in an electride, count as an atom's unless the density has a maximum there.", "The values leave out spin–orbit coupling."], "caution": "The crystal's structure or ground state is in some doubt; see the notes after the results.", "structure": {"cell": {"a": 4.024, "c": 13.728}, "sites": [["V", "2a", 0, 0, 0], ["Ir", "8g", 0, 0.5, 0.1228], ["Ga", "2b", 0, 0, 0.5], ["Ga", "4e", 0, 0, 0.2522]], "relaxed_in": "r²SCAN", "starting_structure": "a calculated one from the Alexandria database"}, "values": {"mean_charges_e": {"V": 1.37, "Ir": -0.93, "Ga": 0.78}, "charges_of_unlike_sites_e": {"Ga1": 0.75, "Ga2": 0.8}, "mean_basin_volumes_Å3": {"V": 8.7, "Ir": 18.0, "Ga": 10.2}}, "ground_state": {"method": "r²SCAN", "program": "our DFT code", "energy_above_hull_meV_per_atom": 52, "magnetic_order": "ferromagnetic", "kind_of_order_is_decided_in_this_method": false}, "notes_on_the_results": {"notes": ["The remaining notes are on the crystal's structure and ground state.", "The magnetic order is undecided, since the lowest states are too close to rank with confidence. DFT often gives a metal weak moments that the real one lacks, so this one's may not be real.", "Spin–orbit coupling takes the ground state's largest spin moment from 0.35 to 0.24 μB."]}, "run_times": {"this_property": ["Our DFT code, r²SCAN single point with Bader charges (8 atoms, 784 k-points, spin-polarised): 76 s on 4 vCPUs (AMD EPYC)."]}}